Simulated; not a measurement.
{"formula": "KCa2YBr8", "space_group": "P2/m", "property": "band gap", "method": {"name": "HSE06, without phonons or spin–orbit coupling, but for the values that name the coupling", "program": "dft"}, "notes": ["Coordinates of k are in the reciprocal axes of the conventional cell."], "values": {"band_gap_eV": 5.18, "gap_type": "indirect, but nearly direct", "valence_top_at": "Γ", "conduction_bottom_at": "zone-boundary point k = (0, 0, 0.5)", "least_direct_gap_eV": 5.2, "least_direct_gap_at": "Γ", "band_gap_with_spin_orbit_eV": 5.08}, "structure": {"cell": {"a": 6.555, "b": 8.845, "c": 6.947, "beta": 90.31}, "sites": [["K", "1a", 0, 0, 0], ["Ca", "2l", 0.5, 0.2465, 0.5], ["Y", "1b", 0, 0.5, 0], ["Br", "2m", 0.2621, 0, 0.6327], ["Br", "2n", 0.2507, 0.5, 0.6631], ["Br", "4o", 0.2505, 0.2794, 0.1577]], "relaxed_in": "r²SCAN+rVV10", "starting_structure": "a calculated one from the Alexandria database"}, "ground_state": {"method": "r²SCAN+rVV10", "program": "dft", "energy_above_hull_meV_per_atom": 46, "band_gap_eV": 4.39, "magnetic_order": "none"}, "notes_on_the_results": {"notes": ["The gap with spin–orbit coupling is HSE06's, less the 0.10 eV that the coupling takes from the gap in r²SCAN on this structure."], "on_the_method": {"known_error": "In our tests on ten ionic halides to which it gave 4 to 6 eV, HSE06 was 1.1 to 2.6 eV narrower than the measured band gap."}}, "run_times": {"this_property": ["HSE06 single point with band energies (12 atoms, 16 k-points, bands at 7 k-points): 22 s on 16 vCPUs (Intel Xeon).", "r²SCAN single point, 2 runs (12 atoms): 6 s (24 k-points) and 15 s (96 k-points) on 4 vCPUs (Intel Xeon).", "r²SCAN single point with band energies (12 atoms, 24 k-points, bands at 68 k-points): 11 s on 16 vCPUs (Intel Xeon).", "r²SCAN single point with band energies (12 atoms, 24 k-points, bands at 28 k-points): 18 s on 4 vCPUs (Intel Xeon).", "r²SCAN+SOC single point with band energies (12 atoms, 24 k-points, with a search for the band edges over many further k-points): 13 s on 16 vCPUs (Intel Xeon).", "Together these used 15 vCPU-minutes.", "Of these, the runs added for a study of the band edges with spin–orbit coupling (methods run: r²SCAN, r²SCAN+SOC) used 9.0 vCPU-minutes.", "A calculation may also rest on runs that weren't added for it."]}}